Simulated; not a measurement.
{"formula": "NbB", "space_group": "Cmcm", "property": "sound speeds, the Debye temperature, and rough estimates of the thermal conductivity", "method": {"name": "Christoffel's equation for sound, starting from the crystal as relaxed in PBEsol", "program": "dft", "run_in": "PBEsol", "by_quantity": ["Debye temperature, longitudinal speed of sound, transverse speed of sound: PBEsol, from the elastic constants"], "in_general": "The elastic constants, from strained cells in the ground state's own method, give the speeds and the Debye temperature. Cahill's model gives the conductivity of a glass, and Slack's formula a rough one for the crystal, with no scattering calculated and the anharmonicity guessed from Poisson's ratio. In our test on 51 measured crystals, with r²SCAN's elastic constants, Slack's was typically off by a factor of 2.6, either way. The ground state's own program gives the stresses. Our own scripts fit the elastic constants to them, and apply the published formulas."}, "values": {"longitudinal_sound_speed_of_a_polycrystal_in_km/s": 8.55, "shear_sound_speed_of_a_polycrystal_in_km/s": 5.25, "Debye_mean_of_the_sound_speeds_in_km/s": 5.79, "highest_sound_speed_in_any_direction_in_km/s": 8.93, "lowest_sound_speed_in_any_direction_in_km/s": 4.8, "acoustic_impedance_of_a_polycrystal_in_MRayl": 65.6, "Debye_temperature_from_the_elastic_constants_in_K": 769, "least_lattice_thermal_conductivity_at_300_K_by_Cahill's_model_in_W/(m_K)": 1.51, "lattice_thermal_conductivity_at_300_K_by_Slack's_formula_in_W/(m_K)": null}, "structure": {"cell": {"a": 3.277, "b": 8.69, "c": 3.152}, "sites": [["Nb", "4c", 0, 0.1454, 0.25], ["B", "4c", 0, 0.4413, 0.25]], "relaxed_in": "PBEsol", "starting_structure": "a measured one from the Crystallography Open Database"}, "notes_on_the_results": {"notes": ["Sound, from the elastic constants by the DFT code's PBEsol: in a polycrystal 8.55 km/s lengthwise and 5.25 in shear, from a bulk modulus of 279 GPa, a shear modulus of 212 GPa and a density of 7.67 g/cm³. Its acoustic impedance is 65.6 MRayl.", "The three waves' speeds in km/s are 8.11, 5.79 and 5.36 along a; 8.49, 5.36 and 5.11 along b; 8.51, 5.79 and 5.11 along c. Over all directions they range from 4.80 to 8.93.", "Debye temperature: 769 K, from a mean speed of 5.79 km/s, which is over the single crystal's directions and weights the slowest waves most.", "Cahill's model gives 1.51 W/(m K) at 300 K for the conductivity that its lattice would have as a glass, which is roughly the least that it could have.", "In PBEsol it is a metal, whose electrons carry and scatter heat, so Slack's estimate is left out."]}, "run_times": {"this_calculation": ["PBEsol relaxation in a fixed cell for the elastic constants, 6 runs (4 atoms, 11,132 k-points): from 18 s (4 steps) to 37 s (5 steps) on 16 vCPUs, summing to 2.6 min."]}}